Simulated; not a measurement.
{"formula": "TiNb4B6", "space_group": "Cmmm", "property": "Bader charges", "method": {"name": "r²SCAN, with Bader's analysis of the density", "program": "our DFT code", "known_error": "In our tests on over 100 crystals, our DFT code's and VASP's mean charges of an element differed by 0.01 e in the median, and by about 0.3 e at most, in perchlorates, where our DFT code's match a calculation with all the electrons."}, "notes": ["Sites are numbered by element in the order of the structure's list, and are given only where an element's atoms differ by 0.05 e or more.", "A Bader charge is not an oxidation state: in a salt it's usually smaller, and in an alloy it also counts how the atoms share the space.", "Our own script averages the atoms' charges, and gives any maximum of the density on a bond between two like atoms of a non-metal or metalloid to those atoms.", "Electrons between the atoms, as in an electride, count as an atom's unless the density has a maximum there."], "values": {"mean_charges_e": {"Ti": 1.55, "Nb": 1.07, "B": -0.97}, "charges_of_unlike_sites_e": {"B1": -1.07, "B2": -1.04, "B3": -0.8}, "mean_basin_volumes_Å3": {"Ti": 8.5, "Nb": 13.0, "B": 9.5}}, "structure": {"cell": {"a": 3.132, "b": 22.729, "c": 3.289}, "sites": [["Ti", "2a", 0, 0, 0], ["Nb", "4i", 0, 0.3869, 0], ["Nb", "4j", 0, 0.1938, 0.5], ["B", "4i", 0, 0.2722, 0], ["B", "4j", 0, 0.0797, 0.5], ["B", "4j", 0, 0.4616, 0.5]], "relaxed_in": "r²SCAN", "starting_structure": "a calculated one from the Open Quantum Materials Database"}, "ground_state": {"method": "r²SCAN", "program": "our DFT code", "energy_above_hull_meV_per_atom": 14, "magnetic_order": "none"}, "run_times": {"this_property": ["Our DFT code, r²SCAN single point with Bader charges (11 atoms, 960 k-points): 14 s on 16 vCPUs (AMD EPYC)."]}}